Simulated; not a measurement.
{"material": "I4/mcm W₅Si₃(110) on P6₄22 TaSi₂(10-10)", "family": "joints between two conductors", "design": {"substrate": "TaSi2", "film": "W5Si3", "fit": 1}, "method": "One abrupt interface between two stoichiometric slabs in vacuum, at 0 K, with the film strained to the substrate. Indices are on the axes of each space group's standard setting. Each crystal was relaxed beforehand in r²SCAN+rVV10 in VASP. The learned potential PET-MAD ranked its faces and endings, and with D3 chose the arrangement, and but for magnetic metals and some other magnets set the film's thinning and inner displacements and each slab's far face, which DFT holds as they are. r²SCAN+rVV10 in our DFT code (PAW, 480 eV, dipole correction) relaxed up to 6 Å on each side of the interface, and the same atoms of each slab alone, for up to three pairs of endings. The values are those of the pair with the highest work of separation less the cost of its two cuts, which is the potential's less what the bare slabs gain in DFT.", "check_against_measurements": {"summary": "The works were compared with published values for 30 pairs. The 6 pairs of solid elements, whose values rest on estimated surface energies, were 0.27 J/m² off (root mean square), but the 24 of a metal on a carbide, nitride or boride, mostly measured as liquid drops and then raised by 28% (the median by which the solid metals' calculated surface energies exceed their liquids' measured surface tensions), were 1.3 J/m² too high on average, and their differences hardly beat predicting none (1.15 against 1.26 J/m²). The work functions of 41 faces, nearly all of elements, were 0.31 eV off, and 0.11 eV too low on average. Works between other compounds, and the distance, are unchecked. About a fifth of the library was added after this comparison: most of its magnets, ordered alloys and semimetals, every crystal of over 24 atoms, and those with Pr, Nd or a noble gas.", "properties": {"work of separation": {"bar": "missed, with an error in a change of 1.18 J/m², against a bar of 0.45 and 1.44 for predicting no change", "least_change_taken_as_resolved": "1.45 J/m²"}, "contact potential": {"bar": "missed, with an error in a change of 0.41 eV, against a bar of 0.30 and 0.82 for predicting no change", "least_change_taken_as_resolved": "0.45 eV"}}}, "warnings": ["Nothing tests how far the two crystals would react in time, or whether this interface could be grown. Other faces, endings or oxygen contents can give very different values."], "substrate": {"formula": "TaSi2", "space_group": "P6_422", "lattice_lengths_A": [4.767, 4.767, 6.553], "face": "(10-10)", "cells_in_the_ending": 1, "outer_planes_before_relaxing": "Ta, Si₂ at 0.7 Å, Si at 1.3 Å, Ta₂ at 2.1 Å", "on_the_relaxed_bare_face": "each element's outermost atom lies at a depth of 0.0 Å for Ta and 0.3 Å for Si", "bare_work_function_eV": 3.84}, "film": {"formula": "W5Si3", "space_group": "I4/mcm", "lattice_lengths_A": [9.595, 9.595, 4.925], "face": "(110)", "cells_in_the_ending": 1, "outer_planes_before_relaxing": "W₂Si, W₂ at 1.0 Å, W₂Si₂ at 2.4 Å", "on_the_relaxed_bare_face": "each element's outermost atom lies at a depth of 0.0 Å for Si and 0.3 Å for W", "note": "The lattice lengths are the unstrained crystal's, and the bare levels the strained film's.", "bare_work_function_eV": 4.76}, "fit": "2 cells of W₅Si₃(110) on 2 of TaSi₂(10-10), with [001] along [1-210], in 62.5 Å² and 118 atoms; the film is strained by −3.2% and −3.4% in the plane and +3.0% along its normal", "values": {"work_of_separation_J_per_m2": 3.83, "shortest_distance_across_A": 2.41, "contact_potential_eV": 0.92}, "standard_errors": {"work_of_separation_J_per_m2": 0.04, "contact_potential_eV": 0.32, "shortest_distance_across_A": 0.06}, "definitions": {"work_of_separation_J_per_m2": "The energy to part the interface into two relaxed slabs, with the film still strained.", "shortest_distance_across_A": "The shortest distance between an atom of the substrate and one of the film.", "contact_potential_eV": "The film's work function less the substrate's, on the bare faces that join.", "standard_errors": "Rough allowances for tied endings, a field in a slab, charge in r²SCAN's bands or a semimetal's gap on the k-mesh. They aren't statistical, and leave out the method's own error."}, "search": ["the learned potential PET-MAD, with D3's dispersion, relaxed 64 placings of 6 pairs of endings, and has a work of separation of 4.19 J/m² for this one", "TaSi₂ ends, before relaxing and in one cell of its face, in Ta, Si₂ at 0.7 Å, Si at 1.3 Å, Ta₂ at 2.1 Å", "W₅Si₃ ends, before relaxing and in one cell of its face, in W₂Si, W₂ at 1.0 Å, W₂Si₂ at 2.4 Å"], "other_endings": ["in the same DFT with W₅Si₃ ending in Si, W₂Si at 1.0 Å, W₂ at 2.0 Å (the cut goes through a plane of Si₂, and leaves it partly filled, with Si), which ranks 0.05 J/m² behind: contact potential +1.18 eV and work of separation 3.82 J/m², with a bare work function of 5.02 eV for W₅Si₃ and Si–Si nearest across (its joined cell's furthest atom, of Si, moved 2.40 Å; less sure, for a rearranged joined cell and a rearranged bare slab)", "in the same DFT with TaSi₂ ending in Si₂, Si at 0.7 Å, Ta₂ at 1.4 Å, Si at 2.2 Å, which ranks 0.08 J/m² behind: contact potential +0.28 eV and work of separation 3.74 J/m², with a bare work function of 4.48 eV for TaSi₂ and Si–Si nearest across (its joined cell's furthest atom, of Si, moved 0.54 Å)", "another pair of endings ties with the first, in this ranking or in the potential's alone, so its values could have come first"], "bonding": "shortest distance across 2.41 Å (Si–Si, the film's atom first); contacts within 1.17 times their covalent radii and 0.7 Å of both atoms' shortest: Si–Si 3.2 per nm² at 2.41–2.54 Å, W–Si 12.8 per nm² at 2.45–2.98 Å, W–Ta 11.2 per nm² at 2.51–3.09 Å, Si–Ta 1.6 per nm² at 2.88 Å", "structure": {"cell_A": [[4.767, 0.0, 0.0], [0.0, 13.105, 0.0], [0.0, 0.0, 40.32]], "symbols": "Si Si Si Ta Ta Si Si Si Ta Si Si Si Ta Ta Si Si Si Ta Si Si Si Ta Ta Si Si Si Ta Si Si Si Ta Ta Si Si Si Ta Si Si Si Ta Ta Si Si Si Ta Si Si Si Ta Ta Si Si Si Ta Si Si W W Si W W W W Si Si W W Si W W Si Si W W Si W W W W Si Si W W Si W W Si Si W W Si W W W W Si Si W W Si W W Si Si W W Si W W W W Si Si W W Si W W", "substrate_atoms": 54, "positions_from_the_learned_potential_A": [[3.4, 12.9, 7.38], [1.37, 2.4, 7.38], [4.77, 4.37, 7.8], [1.13, 0.01, 8.53], [3.64, 2.18, 8.53], [2.38, 4.37, 9.16], [1.27, 2.17, 9.96], [3.5, 0.02, 9.96], [4.76, 4.37, 10.58], [1.24, 13.09, 11.23], [3.53, 2.2, 11.24], [2.38, 4.37, 11.85], [3.58, 0.0, 12.61], [1.19, 2.18, 12.61], [4.75, 4.36, 13.33], [3.62, 2.19, 13.99], [1.14, 0.0, 14.01], [2.34, 4.36, 14.63], [3.66, 0.01, 15.29], [1.11, 2.16, 15.3], [4.72, 4.39, 15.84], [1.21, 13.06, 16.71], [3.53, 2.22, 16.67], [2.15, 4.31, 17.44], [1.16, 2.16, 18.07], [3.64, 0.07, 17.95], [4.46, 4.08, 18.48], [3.4, 6.34, 7.38], [1.37, 8.96, 7.38], [4.77, 10.92, 7.8], [1.13, 6.56, 8.53], [3.64, 8.73, 8.53], [2.38, 10.92, 9.16], [1.27, 8.72, 9.96], [3.5, 6.57, 9.96], [4.76, 10.92, 10.58], [1.24, 6.53, 11.23], [3.53, 8.76, 11.24], [2.38, 10.92, 11.85], [3.58, 6.55, 12.61], [1.19, 8.74, 12.61], [0.02, 10.93, 13.35], [3.66, 8.74, 14.02], [1.11, 6.55, 14.04], [2.42, 10.94, 14.66], [3.56, 6.57, 15.3], [1.19, 8.73, 15.29], [0.05, 10.91, 15.91], [1.13, 6.55, 16.77], [3.67, 8.74, 16.71], [2.49, 10.93, 17.56], [1.39, 8.86, 17.91], [3.54, 6.45, 18.02], [0.11, 10.94, 18.65], [1.41, 3.75, 32.94], [3.79, 3.75, 32.94], [0.22, 12.25, 31.76], [0.22, 1.8, 31.76], [2.6, 0.47, 31.88], [2.6, 2.76, 30.8], [2.6, 11.29, 30.8], [1.41, 0.47, 29.37], [3.79, 0.47, 29.37], [0.22, 11.34, 29.38], [0.22, 2.71, 29.38], [2.6, 11.26, 27.97], [2.61, 2.79, 27.97], [2.6, 0.47, 27.04], [0.22, 1.78, 26.94], [0.22, 12.27, 26.94], [3.8, 3.75, 25.9], [1.41, 3.75, 25.9], [2.61, 12.28, 24.88], [2.62, 1.79, 24.85], [0.23, 0.47, 24.76], [0.23, 2.78, 23.82], [0.22, 11.25, 23.86], [3.84, 0.49, 22.4], [1.45, 0.52, 22.42], [2.6, 11.39, 22.46], [2.69, 2.72, 22.34], [0.2, 11.27, 21.23], [0.36, 2.76, 20.86], [0.34, 0.36, 20.02], [2.84, 1.72, 19.92], [2.59, 12.15, 19.99], [3.79, 10.3, 32.94], [1.41, 10.31, 32.94], [2.6, 5.7, 31.76], [2.6, 8.36, 31.76], [0.22, 7.02, 31.88], [0.22, 9.31, 30.8], [0.22, 4.74, 30.8], [3.8, 7.02, 29.37], [1.41, 7.02, 29.37], [2.6, 4.79, 29.38], [2.61, 9.26, 29.38], [0.22, 4.7, 27.97], [0.22, 9.34, 27.97], [0.22, 7.02, 27.04], [2.6, 8.33, 26.94], [2.6, 5.71, 26.94], [1.41, 10.3, 25.9], [3.8, 10.3, 25.9], [0.21, 5.71, 24.87], [0.21, 8.33, 24.89], [2.6, 7.02, 24.78], [2.59, 9.34, 23.82], [2.61, 4.7, 23.8], [1.38, 7.02, 22.48], [3.75, 7.01, 22.45], [0.2, 4.74, 22.42], [0.18, 9.19, 22.45], [2.61, 4.71, 20.91], [2.52, 9.45, 20.99], [2.5, 7.14, 20.1], [0.07, 8.43, 19.93], [0.24, 5.84, 20.19]], "relaxed_positions_A": [[3.4, 12.9, 7.38], [1.37, 2.4, 7.38], [4.77, 4.37, 7.8], [1.13, 0.01, 8.53], [3.64, 2.18, 8.53], [2.38, 4.37, 9.16], [1.27, 2.17, 9.96], [3.5, 0.02, 9.96], [4.76, 4.37, 10.58], [1.24, 13.09, 11.23], [3.53, 2.2, 11.24], [2.38, 4.37, 11.85], [3.58, 0.0, 12.61], [1.19, 2.18, 12.61], [4.76, 4.37, 13.34], [3.62, 2.19, 14.01], [1.15, 0.01, 14.03], [2.35, 4.37, 14.65], [3.66, 0.01, 15.32], [1.1, 2.19, 15.34], [4.72, 4.4, 15.89], [1.22, 13.09, 16.77], [3.52, 2.23, 16.72], [2.11, 4.34, 17.55], [1.14, 2.18, 18.12], [3.65, 0.07, 18.02], [4.41, 4.06, 18.54], [3.4, 6.34, 7.38], [1.37, 8.96, 7.38], [4.77, 10.92, 7.8], [1.13, 6.56, 8.53], [3.64, 8.73, 8.53], [2.38, 10.92, 9.16], [1.27, 8.72, 9.96], [3.5, 6.57, 9.96], [4.76, 10.92, 10.58], [1.24, 6.53, 11.23], [3.53, 8.76, 11.24], [2.38, 10.92, 11.85], [3.58, 6.55, 12.61], [1.19, 8.74, 12.61], [0.02, 10.93, 13.35], [3.66, 8.74, 14.04], [1.13, 6.57, 14.06], [2.42, 10.93, 14.67], [3.59, 6.57, 15.34], [1.19, 8.74, 15.34], [0.05, 10.93, 15.94], [1.14, 6.58, 16.82], [3.69, 8.76, 16.78], [2.48, 10.96, 17.62], [1.4, 8.87, 17.98], [3.59, 6.49, 18.09], [0.11, 10.94, 18.69], [1.38, 3.7, 33.02], [3.77, 3.71, 33.02], [0.2, 12.2, 31.84], [0.19, 1.76, 31.84], [2.58, 0.43, 31.95], [2.58, 2.71, 30.88], [2.58, 11.25, 30.88], [1.39, 0.43, 29.44], [3.77, 0.43, 29.44], [0.19, 11.3, 29.46], [0.2, 2.66, 29.46], [2.58, 11.21, 28.05], [2.58, 2.75, 28.05], [2.58, 0.43, 27.12], [0.2, 1.73, 27.02], [0.2, 12.22, 27.02], [3.77, 3.7, 25.97], [1.39, 3.7, 25.98], [2.59, 12.23, 24.94], [2.59, 1.74, 24.91], [0.21, 0.43, 24.83], [0.21, 2.73, 23.87], [0.2, 11.19, 23.92], [3.82, 0.44, 22.48], [1.43, 0.47, 22.5], [2.58, 11.34, 22.53], [2.65, 2.68, 22.39], [0.19, 11.21, 21.3], [0.3, 2.74, 20.93], [0.31, 0.34, 20.1], [2.76, 1.63, 19.96], [2.57, 12.11, 20.07], [3.77, 10.26, 33.02], [1.39, 10.26, 33.02], [2.58, 5.65, 31.84], [2.58, 8.31, 31.84], [0.2, 6.98, 31.95], [0.2, 9.26, 30.88], [0.19, 4.7, 30.88], [3.77, 6.98, 29.44], [1.38, 6.98, 29.44], [2.58, 4.74, 29.46], [2.58, 9.21, 29.46], [0.2, 4.66, 28.05], [0.2, 9.3, 28.05], [0.2, 6.98, 27.12], [2.58, 8.29, 27.02], [2.58, 5.67, 27.02], [1.39, 10.25, 25.97], [3.77, 10.25, 25.98], [0.19, 5.66, 24.92], [0.19, 8.3, 24.94], [2.58, 6.97, 24.84], [2.57, 9.28, 23.87], [2.58, 4.65, 23.86], [1.36, 6.95, 22.55], [3.73, 6.96, 22.5], [0.15, 4.69, 22.48], [0.18, 9.13, 22.48], [2.56, 4.65, 20.94], [2.52, 9.39, 21.0], [2.47, 7.07, 20.15], [0.06, 8.37, 19.97], [0.21, 5.81, 20.26]], "largest_force_eV_per_A": 0.049}, "run_times": ["structure search with the learned potential PET-MAD and D3 (118 atoms): 313 s on 16 vCPUs (AMD EPYC).", "r²SCAN+rVV10 relaxation of a slab in our DFT code, 7 runs (54 to 118 atoms): 49 to 519 s each on 16 vCPUs (AMD EPYC, Intel Xeon).", "r²SCAN+rVV10 single point of a slab in our DFT code, 7 runs (54 to 118 atoms): 53 to 307 s each on 16 vCPUs (AMD EPYC, Intel Xeon)."]}